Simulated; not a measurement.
{"formula": "Tl2MnVF6", "space_group": "Fm-3m", "property": "relaxed structure and formation energy", "method": {"name": "r²SCAN+U (U = 1.7 eV on Mn and 1 eV on V)", "program": "our DFT code", "known_error": "On oxides and halides with a U in our tests, it missed measured formation enthalpies by 0.03 eV per atom and volumes by 1% on average. Its competing phases and elements may have used any of our builds. Put on one zero, their energies agreed within 0.13 meV per atom in nine of ten, but about one magnetic run in fifty ended in another state."}, "notes": ["A learned potential took the relaxation's first steps, and DFT finished it. No distortion of lower symmetry was looked for, except any that an order of spins or orbitals brings, so the crystal may be unstable against one.", "The values with spin–orbit coupling rest on a further run, with no atom moved and the spins started along c. All the others leave it out. In our tests on six compounds, our DFT code and VASP differed by 0.01 eV per atom on average in the coupling's effect on the formation energy.", "The hull is built from a list of measured and predicted phases of these elements, in the same method. Most of those were relaxed by a learned potential and then loosely by DFT, which in a few left the potential's cell as it was.", "The energies of the metals with a U, and of O₂, F₂ and Cl₂, each have a shift that is fitted to measured formation enthalpies.", "In our tests on fluorides of Cr and Co, the method favoured the metal's higher valence by about 0.2 eV per metal atom, which bears on the energy above the hull.", "The formation energy is relative to hcp Tl, Mn's fitted energy, V's fitted energy and F₂'s fitted energy.", "Our list of phases has no other structure of this formula, so none was compared.", "In our tests on five chlorides and bromides, the gap in r²SCAN with a U was up to 1.5 eV too narrow. We have tested no fluoride, whose gap may be several eV too narrow.", "With spin–orbit coupling a gap in r²SCAN+U is usually too narrow, so it needn't be nearer the real one than the gap without.", "r²SCAN+U can choose the wrong magnetic order, or give one to a crystal that really has none."], "caution": "Some of these results are doubtful; see the notes after them.", "values": {"formation_energy_eV_per_atom": -2.593, "energy_above_hull_meV_per_atom": 2, "band_gap_eV": 1.38, "gap_is_direct": true, "least_direct_gap_eV": 1.38, "density_g_per_cm3": 6.96, "volume_Å3_per_atom": 15.0, "magnetic_order": "ferrimagnetic", "kind_of_order_is_decided_in_this_method": false, "net_moment_μB_per_formula_unit": 2.0, "formation_energy_with_spin_orbit_eV_per_atom": -2.553, "band_gap_with_spin_orbit_eV": 1.16, "dimensions_of_bonding": 3, "is_polar": false, "nearest_neighbours_Å": {"V–F": 2.09, "Mn–F": 2.12, "Tl–F": 2.98}, "neighbours": {"Tl": "12 F at 2.98 Å [TlF₁₂ cuboctahedron]", "Mn": "6 F at 2.12 Å [MnF₆ octahedron]", "V": "6 F at 2.09 Å [VF₆ octahedron]", "F": "1 V at 2.09 Å, 1 Mn at 2.12 Å (V–F–Mn 180°) and 4 Tl at 2.98 Å"}, "shortest_distances_of_other_pairs_Å": {"Tl–Mn": 3.65, "Tl–V": 3.65}, "lowest_mixture_of_other_formulas": [{"formula": "TlMnF3", "space_group": "Pm-3m", "share_of_atoms": 0.5, "formation_energy_eV_per_atom": -2.581, "structure_is_from": "the Materials Project"}, {"formula": "TlVF3", "space_group": "Pm-3m", "share_of_atoms": 0.5, "formation_energy_eV_per_atom": -2.61, "structure_is_by_analogy": true}], "energy_above_that_mixture_meV_per_atom": 2}, "structure": {"cell": {"a": 8.434}, "sites": [["Tl", "8c", 0.25, 0.25, 0.25], ["Mn", "4a", 0, 0, 0], ["V", "4b", 0.5, 0.5, 0.5], ["F", "24e", 0.2517, 0, 0]], "relaxed_in": "r²SCAN+U (U = 1.7 eV on Mn and 1 eV on V)", "before_relaxation": {"source": "a calculated one from the Alexandria database", "space_group": "Fm-3m", "cell": {"a": 8.586}, "sites": [["Tl", "8c", 0.25, 0.25, 0.25], ["Mn", "4a", 0, 0, 0], ["V", "4b", 0.5, 0.5, 0.5], ["F", "24e", 0.2507, 0, 0]]}}, "notes_on_the_results": {"notes": ["The lowest orders that were compared lie within 1 meV per magnetic atom of each other, so in this method the crystal would order only below about 10 K, if at all, unless other pairs of spins couple more strongly.", "Through its 12 F, Tl shares faces with 6 Tl, 4 Mn and 4 V, and corners with 12 Tl. Through its 6 F, Mn shares faces with 8 Tl, and corners with 6 V. Through its 6 F, V shares faces with 8 Tl, and corners with 6 Mn.", "The magnetic order is undecided, since the lowest states are too close to rank with confidence.", "Occupations of the d shells' natural orbitals, out of 1 for each spin, with U = 1.7 eV on Mn and 1 eV on V: Mn, majority 1.00 × 3, 0.99 × 2 and minority 0.07 × 2, 0.03 × 3; V, majority 0.99 × 3, 0.10 × 2 and minority 0.10 × 2, 0.03 × 3.", "The band gap is direct, at X. Both edges of the gap belong to the minority spin."]}, "run_times": {"relaxation_and_ground_state": ["The learned potential PET-OMat, first guess at the structure, which DFT may not use (10 atoms): 5 s on 4 vCPUs (AMD EPYC).", "Our DFT code, r²SCAN+U single point, 7 runs (spin-polarised): from 7 s (10 atoms, 4×4×4 k-mesh, light settings) to 27 s (40 atoms, 16 k-points, light settings) on 4 vCPUs (Intel Xeon), summing to 91 s.", "Our DFT code, r²SCAN+U relaxation (10 atoms, 4×4×4 k-mesh, spin-polarised, 5 steps): 17 s on 4 vCPUs (Intel Xeon).", "Our DFT code, r²SCAN+U relaxation, 4 runs (spin-polarised): from 5 s (10 atoms, 7×7×7 k-mesh, 2 steps) to 29 s (20 atoms, 256 k-points, 4 steps) on 16 vCPUs (Intel Xeon), summing to 60 s.", "Our DFT code, r²SCAN+U single point with band energies, 4 runs (10 atoms, spin-polarised): from 13 s (8×8×8 k-mesh, bands at 12 k-points) to 17 s (8×8×8 k-mesh, bands at 11 k-points) on 4 vCPUs (Intel Xeon), summing to 59 s.", "Our DFT code, r²SCAN+U+SOC single point with band energies (10 atoms, 4×4×4 k-mesh, bands at 10 k-points): 29 s on 4 vCPUs (Intel Xeon).", "Our DFT code, r²SCAN+U+SOC single point with band energies (10 atoms, 4×4×4 k-mesh, with a search for the band edges over many further k-points): 13 s on 16 vCPUs (Intel Xeon).", "Together these used 33 vCPU-minutes."]}}